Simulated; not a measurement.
{"formula": "CrNiIr2", "space_group": "Pmmm", "property": "Mössbauer parameters", "of": {"nucleus": "193Ir"}, "method": {"name": "r²SCAN", "program": "dft", "known_error": "These runs use the DFT code's usual PAW data, as the ground state did."}, "notes": ["The hyperfine field rests on the calculated magnetic order, leaves out its orbital and dipolar parts, which can be as large, and isn't given as a value. It has hardly been tested at this nucleus, and may be several times off.", "Spin–orbit coupling is left out, which can move the gradients at and beside Ir. In our tests it moved some heavy elements' by next to nothing, and Bi's in Bi₂Se₃ by over half.", "The gradients are those of the magnetic state, whose order, uneven filling of the orbitals or slight distortion can give a site a gradient or an asymmetry that the structure's symmetry forbids.", "The remaining notes are on the crystal's structure and ground state.", "r²SCAN puts the magnetic metals Cr, Fe and Co too low in energy beside many of their compounds, so one that has been made can seem unstable, most of all where that element is among its competing phases.", "r²SCAN can give a metal moments that are too large, or that the real one lacks, and can choose the wrong order."], "caution": "The crystal's structure or ground state is in some doubt; see the notes after the results.", "values": {"sites": {"Ir": {"isomer_shift_mm_per_s": 0.94, "quadrupole_splitting_mm_per_s": 1.25, "Vzz_1e21_V_per_m2": 8.11, "asymmetry": 0.01, "Vzz_axis": "along b", "contact_hyperfine_field_T": null}}}, "structure": {"cell": {"a": 2.679, "b": 3.621, "c": 5.333}, "sites": [["Cr", "1a", 0, 0, 0], ["Ni", "1c", 0, 0, 0.5], ["Ir", "2t", 0.5, 0.5, 0.2524]], "relaxed_in": "r²SCAN", "starting_structure": "a calculated one from the Alexandria database"}, "ground_state": {"method": "r²SCAN", "program": "dft", "energy_above_hull_meV_per_atom": 83, "magnetic_order": "ferrimagnetic", "kind_of_order_is_decided_in_this_method": false}, "notes_on_the_results": {"notes": ["The parameters are for atoms at rest. Velocities are for the γ ray of 73 keV. The splitting has the sign of eQVzz, for the ground level's tabulated quadrupole moment Q of +751 mb (Stone, IAEA, INDC(NDS)-0833, 2021).", "At Ir the calculation gives a contact hyperfine field of −1.3 T, counted as positive along the crystal's net spin moment.", "By Löwdin's projections in the DFT code, Ir's d orbitals hold 7.97 electrons, and dxy + dx²−y² − (dxz + dyz)/2 − dz² is −0.11, with z along the axis of Vzz. These counts move charge from anions to cations, so they compare only between sites with like neighbours, and to about 0.03 electron. A positive imbalance makes Vzz more positive, but uneven p orbitals, which aren't counted, often outweigh it.", "The isomer shift is against Ir metal, from the density at the nucleus by a straight line that is fitted to the measured shifts of 7 sites. So few sites make the known error itself unsure, and five of them are complex ions, which we calculated in salts of our own choice.", "The remaining notes are on the crystal's structure and ground state.", "The magnetic order is undecided, since the lowest states are too close to rank with confidence."]}, "run_times": {"this_property": ["r²SCAN single point with electric field gradients (8 atoms, 3,888 k-points, spin-polarised): 2.3 min on 16 vCPUs (Intel Xeon).", "r²SCAN single point with electric field gradients on a coarser k-mesh as a check (8 atoms, 1,728 k-points, spin-polarised): 37 s on 16 vCPUs (Intel Xeon).", "r²SCAN single point (8 atoms, 810 k-points, spin-polarised): 58 s on 16 vCPUs (AMD EPYC).", "Together these used 62 vCPU-minutes."]}}